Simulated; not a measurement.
{"formula": "AcSF", "space_group": "P4/nmm", "property": "refractive index and optical absorption", "method": {"name": "r²SCAN by independent particles, moved to HSE06's gap, without excitons, local fields, phonons or spin–orbit coupling", "program": "dft", "known_error": "In our tests on 54 crystals with direct gaps over 1.2 eV, it missed the refractive index measured below the gap by 3% on average, while Abbe numbers were about a quarter too high, and absorption near the edge was often only half the measured."}, "notes": ["The onsets share the error of HSE06's gap. In our tests on 150 semiconductors to which it gave 1 to 4 eV, HSE06 missed the measured gap by 0.3 eV on average, and was up to about 1 eV too narrow in ionic ones.", "The remaining notes are on the crystal's structure and ground state.", "The gap in r²SCAN is typically 20 to 30% too narrow, by our tests."], "caution": "Some of these results are doubtful; see the notes after them.", "structure": {"origin_choice": 2, "cell": {"a": 4.218, "c": 7.1}, "sites": [["Ac", "2c", 0.25, 0.25, 0.2299], ["S", "2c", 0.25, 0.25, 0.6566], ["F", "2a", 0.75, 0.25, 0]], "relaxed_in": "r²SCAN", "starting_structure": "a guess, made by putting other elements into another crystal's structure, and relaxing or resizing it with learned potentials"}, "values": {"refractive_index_at_long_wavelengths": 2.16, "electronic_permittivity": 4.66, "refractive_index_at_589_nm": 2.23, "refractive_index_at_589_nm_by_polarisation": {"across c": 2.26, "along c": 2.15}, "birefringence_at_long_wavelengths": 0.093, "birefringence_at_589_nm": 0.111, "abbe_number": 24, "onset_of_direct_absorption_at_1_per_μm_eV": 3.9, "onset_above_band_gap_eV": 0.99, "onset_of_direct_absorption_at_10_per_μm_eV": 5.61, "direct_absorption_at_589_nm_per_μm": 0, "efficiency_of_an_ideal_solar_cell_0.5_μm_thick_by_direct_absorption_percent": 0.7}, "ground_state": {"method": "r²SCAN", "program": "dft", "energy_above_hull_meV_per_atom": 0, "magnetic_order": "none"}, "notes_on_the_results": {"notes": ["Every transition is moved up by 0.51 eV, which makes the least direct gap 2.92 eV, as in HSE06. That is also its band gap.", "The transition across r²SCAN's least direct gap, at Γ, is forbidden or nearly so: its Kane energy 2|p|²/m is under 0.01 eV. The first transition at that point whose mean Kane energy is 1 eV or more lies 0.99 eV higher.", "Direct absorption that is under 1 per μm, but can still matter in a thick piece, begins at the least direct gap of 2.92 eV.", "Some polarisation reaches 1 per μm at 3.89 eV, and at 5.18 eV all of them do, a spread of 1.30 eV. By axis, it is first reached at 3.89 eV across c and 5.18 eV along c.", "Up to 10 eV, the mean ε₂, smoothed by 0.1 eV, has a peak of 9.8 at 7.4 eV.", "Sunlight (AM1.5G) offers 2.4 mA/cm² above the band gap of 2.92 eV, of which a film 500 nm thick on a mirror, with no reflection at its front, absorbs 0.3. With only the radiative loss of a perfect absorber with that gap, a film's efficiency would be 0.7%.", "Spin–orbit coupling, which is left out, narrows the least direct gap by 0.13 eV, and may move the onsets by as much."]}, "run_times": {"this_property": ["HSE06 single point with band energies (6 atoms, 64 k-points, bands at 1 k-point): 10 s on 16 vCPUs (AMD EPYC).", "r²SCAN single point with independent-particle optics, 2 runs (6 atoms, 128 k-points): 8 s (1 k-point for the optics, 35 empty bands) and 57 s (49 empty bands, k·p interpolation between the k-points) on 4 vCPUs (AMD EPYC).", "Together these used 7.0 vCPU-minutes."]}}